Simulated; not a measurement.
{"fragment": "cyclo[CH2CH2CHCHCH]", "formula": "C5H7", "face": "Ni(111)", "about": "Part of a network of reactions for the thermal atomic layer deposition of Ni on itself. The slab was cut from the crystal at rev-vdW-DF2's lattice (a = 3.497 Å), and is 6.1 Å thick, with its lowest 50% of atoms held. It's a magnet in rev-vdW-DF2, with up to 0.7 μB on an atom, and the learned potentials that proposed its structures take no spin. In rev-vdW-DF2's tests of this slab with Cl, CO and an adatom, a finer k-mesh than the energies' moved an energy of adsorption by up to 0.01 eV (0.8%), a wider cell (where the site was the same) by 0.007 eV (0.4%), and more held layers by 0.01 eV (0.6%), where the percentages are of those energies' mean size. r²SCAN+rVV10 makes the clean slab a stronger magnet than rev-vdW-DF2 does (0.81 μB an atom against 0.65), and can stand apart on it: counted from CH₄ and H₂, it puts a C atom 0.48 eV higher, against at most 0.13 on the pure metals without spin.", "method": "Plane-wave PAW DFT. rev-vdW-DF2 made the structures and vibrations, from starts that learned potentials proposed, and r²SCAN+rVV10, optB88-vdW and RPBE are single points on those structures. optB88-vdW is close kin to rev-vdW-DF2, so their agreement shows little, and RPBE has no dispersion, so it binds large fragments too weakly. A star marks what is adsorbed. Each fragment is alone in its cell on a clean face, where a film that grows is crowded and rough. Energies are electronic, with no zero-point energy unless they say so. The slab is Ni64, with its lowest 32 atoms held, in a cell of 0.85 nm² by 22.5 Å, with a dipole correction. Its k-mesh is 2×2 shifted for structures and 3×3 shifted for energies, which are extrapolated from a Gaussian smearing of 0.2 eV. Each energy had a search for lower electronic states. rev-vdW-DF2's also tested for a magnet, and the other methods have spin only where it found one. Free molecules and solids were relaxed in rev-vdW-DF2 too, in cells and meshes of their own, and each method has one cutoff for them and the slab. Atoms count as bonded within 1.22 times the sum of their covalent radii plus 0.1 Å, and hollows of different stacking aren't told apart. Wavenumbers are with the slab held still, so by the reduced mass the stretch of a bond to one of its atoms is too low, by up to about half where that atom is much the lighter.", "search": "The learned potential PET-MAD relaxed 112 starts, which were made by docking it at random sites. It then tried 96 changes to the lowest. Another learned potential relaxed 144 more starts. DFT relaxed 4 of the proposed structures.", "known_errors": ["Against 9 binding energies of H, O and small molecules on Ru, Rh and Ir, derived from measurements, the mean absolute error was 0.33 eV (29% of the mean size) in rev-vdW-DF2, 0.49 (43%) in r²SCAN+rVV10, 0.33 (29%) in optB88-vdW and 0.29 (25%) in RPBE. In rev-vdW-DF2, all of them were too strong. RPBE's error is mostly that of NH₃ and two alkanes, which it binds too weakly or not at all. In rev-vdW-DF2, 7 differences between them of over 0.2 eV (0.61 on average) were 25% off, and 100% had the right sign. So rev-vdW-DF2 missed our pass mark (0.2 eV and 25%, with differences under 50% off and 85% right in sign). Trends between faces are barely tested. No measured case had a halogen, a precursor or a large ligand, or was on Mo or a compound.", "A random 75 early fragments were searched again, about three times as hard and from another seed. In rev-vdW-DF2 that found a state over 0.1 eV lower (3% of a mean formation energy) in 6 of them, by at most 0.8 eV. The larger ones among them had had about 50 to 65 starts on PET-MAD, where later ones have 112."], "first_starts_that_became_something_else_on_PET-MAD": {"cyclo[CCH2CH2CHCH]* + H*": 5, "cyclo[CCCH2CH2CH]* + 2 H*": 3, "cyclo[CCH2CH2CCH]* + 2 H*": 2, "cyclo[CCHCH2CH2CH]* + H*": 1}, "formation_energy_eV": {"reaction": "5 CH4(g) → cyclo[CH2CH2CHCHCH]* + 6.5 H2(g)", "rev-vdW-DF2": 4.03, "r²SCAN+rVV10": 4.57, "optB88-vdW": 4.07, "RPBE": 5.96, "range": "1.93 eV, 41% of their mean size (0.54 eV without RPBE)", "signs": "agree"}, "in_rev-vdW-DF2": {"bonded": "C to 2 Ni; C to 1 Ni (×2)", "bonds_to_the_slab_Å": {"C1–Ni(s)": [2.21, 2.23], "C3–Ni(s)": [1.99], "C11–Ni(s)": [1.98]}, "own_bonds_Å": {"C1–C3": 1.45, "C3–C5": 1.52, "C5–C8": 1.55, "C1–C11": 1.46, "C8–C11": 1.53}, "bader_charge_e": -0.19, "bader_charges_e": {"C1": -0.18, "C3": -0.11, "C5": 0.04, "C8": 0.02, "C11": -0.11}, "work_function_eV": {"clean": 5.33, "with_it": 4.28}, "d_band_centre_of_the_bonded_atoms_when_clean_eV": -1.46, "moment_of_the_cell_μB": {"clean": 41.45, "with_it": 40.17}, "largest_move_of_a_slab_atom_Å": 0.16, "wavenumbers_cm-1": "60 86 99 160 197 279 374 475 660 705 749 797 819 878 885 932 952 957 1015 1040 1107 1169 1200 1213 1244 1290 1317 1406 1420 2729 2749 2898 2956 2968 3030 3034", "poses_and_their_eV_above_it_on_the_structures_mesh": [["C to 2 Ni; C to 1 Ni (×2)", 0.0], ["C to 3 Ni; C to 1 Ni (×2)", 0.0], ["C to 2 Ni; C to 1 Ni (×2)", 0.02]], "structure_Å": "C1 0.00 0.00 1.84; H2 0.91 0.64 1.96; C3 0.05 -1.42 2.13; H4 1.00 -1.88 2.40; C5 -1.18 -1.77 2.96; H6 -0.87 -1.81 4.02; H7 -1.62 -2.75 2.72; C8 -2.16 -0.59 2.74; H9 -3.02 -0.91 2.10; H10 -2.63 -0.25 3.68; C11 -1.33 0.53 2.11; H12 -1.43 1.54 2.51; Ni(s) 1.05 0.74 0.04; Ni(s) -0.18 -1.45 0.16; Ni(s) -1.47 0.73 0.14"}, "run_times": ["a search for a fragment's poses with the learned potential PET-MAD (76 atoms): 643 s on 16 vCPUs (AMD EPYC).", "relaxations with a learned potential, and not DFT (76 atoms): 13 s on one shared H100.", "rev-vdW-DF2 relaxation of a slab, 5 runs (64 to 76 atoms): 78 to 1,265 s each on 16 vCPUs (AMD EPYC, Intel Xeon).", "rev-vdW-DF2 single point on a slab, with a search for lower electronic states, 3 runs (64 to 76 atoms): 145 to 226 s each on 16 vCPUs (AMD EPYC, Intel Xeon).", "r²SCAN+rVV10 single point on a slab, with a search for lower electronic states, 2 runs (64 to 76 atoms): 550 to 674 s each on 16 vCPUs (AMD EPYC, Intel Xeon).", "optB88-vdW single point on a slab, with a search for lower electronic states, 2 runs (64 to 76 atoms): 155 to 158 s each on 16 vCPUs (AMD EPYC).", "RPBE single point on a slab, with a search for lower electronic states, 2 runs (64 to 76 atoms): 189 to 316 s each on 16 vCPUs (Intel Xeon).", "rev-vdW-DF2 force constants of an adsorbate by finite differences in the DFT code, 2 runs (76 atoms): 804 to 835 s each on 16 vCPUs (AMD EPYC)."]}